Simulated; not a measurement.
{"formula": "TlAcI4", "space_group": "C2/m", "property": "orbital make-up of the electronic states", "method": {"name": "r²SCAN+rVV10, with Löwdin's projections of the states", "program": "our DFT code", "known_error": "In our tests on 61 crystals, our DFT code and VASP agreed within 0.05 eV on a centre and 1 point on a share nine times in ten, but another choice of orbitals often changes a share by 10 to 60% of itself, and typically moves a centre by 0.1 eV, or by 0.3 for an early metal's d and 0.7 for a metal's p."}, "notes": ["Our DFT code projects the states on free atoms' orbitals, made orthogonal by Löwdin's method, and our own script averages over energy, so counts and shares are approximate.", "A shell's centre is the mean energy of the middle 80% of its filled states, over all its element's atoms, and its marks are the means around their 10% and 90% points. Its count includes its share of the bonds, so a formally empty shell has one too.", "Energies are from the valence-band top, and states are counted down to −12 eV, or −17 for Tl 6s, Tl 6p, Ac 6d and I 5p. A shell may have gaps between its marks, so its centre is a mean and needn't be a level. Weight in a distant band can pull a mark far out, and the centre too.", "The shares of the highest filled and the lowest empty state are means over any states that are degenerate with them. Those within 0.3 eV can differ, since a flatter band nearby can outweigh that state.", "The rest of the states lies in shells that aren't named, such as most elements' outer s, or in no orbital, as between the atoms. Most metals' empty p shells aren't projected on, so their neighbours' counts and shares take in part of that weight.", "The d shell of Ac is wide enough to take in part of the neighbours' states, so its weight in the filled states can be too high.", "The f shell of Ac is empty in the free atom, so its count is mixed in from other states, and its weight in the filled states depends much on the projection.", "These states are calculated without spin–orbit coupling, which would split I 5p and Tl 6p.", "The remaining notes are on the crystal's structure and ground state.", "Without spin–orbit coupling, the gap in r²SCAN+rVV10 of a halide of Tl or Pb is typically about 10% too narrow.", "With spin–orbit coupling a gap in r²SCAN+rVV10 is usually too narrow, so it needn't be nearer the real one than the gap without."], "values": {"filled_shells": {"Tl 6s": {"electrons_per_atom": 2.0, "centre_eV": -3.73, "lower_mark_eV": -4.6, "upper_mark_eV": -0.2}, "Tl 6p": {"electrons_per_atom": 0.9, "centre_eV": null, "lower_mark_eV": null, "upper_mark_eV": -1.0}, "Ac 6d": {"electrons_per_atom": 1.7, "centre_eV": null, "lower_mark_eV": null, "upper_mark_eV": -0.9}, "Ac 5f": {"electrons_per_atom": 0.5, "centre_eV": -2.26, "lower_mark_eV": -10.2, "upper_mark_eV": -0.5}, "I 5p": {"electrons_per_atom": 5.2, "centre_eV": -1.57, "lower_mark_eV": -2.7, "upper_mark_eV": -0.6}}, "shares_within_0.3_eV_of_the_valence_band_top_percent": {"I 5p": 73, "Tl 6s": 20, "Ac 6d": 4, "Ac 5f": 2, "the rest": 1}, "shares_within_0.3_eV_of_the_conduction_band_bottom_percent": {"Ac 6d": 82, "I 5p": 5, "Ac 5f": 1, "the rest": 11}, "shares_of_the_highest_filled_state_percent": {"I 5p": 75, "Tl 6s": 21, "Ac 5f": 3, "the rest": 1}, "shares_of_the_lowest_empty_state_percent": {"Ac 6d": 84, "I 5p": 4, "the rest": 13}}, "structure": {"cell": {"a": 13.89, "b": 4.886, "c": 8.687, "beta": 102.42}, "sites": [["Tl", "2a", 0, 0, 0], ["Ac", "2d", 0, 0.5, 0.5], ["I", "4i", 0.132, 0, 0.3923], ["I", "4i", 0.3669, 0, 0.1477]], "relaxed_in": "r²SCAN+rVV10", "starting_structure": "a calculated one from the Alexandria database"}, "ground_state": {"method": "r²SCAN+rVV10", "program": "our DFT code", "energy_above_hull_meV_per_atom": 94, "magnetic_order": "none"}, "notes_on_the_results": {"notes": ["Part of Tl 6p lies far down, among the s bands, which pull its lower mark down to −11.6 eV, and can pull its centre too, which comes out at −3.18 eV, so neither is given as a value.", "Part of Ac 6d lies far down, among the s bands, which pull its lower mark down to −11.8 eV, and can pull its centre too, which comes out at −3.19 eV, so neither is given as a value."]}, "run_times": {"this_property": ["Our DFT code, r²SCAN+rVV10 single point with density of states (6 atoms, 108 k-points, 1,008-point k-mesh for the density of states): 58 s on 16 vCPUs (Intel Xeon)."]}}